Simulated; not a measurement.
{"formula": "Tl2Se3", "space_group": "C2/c", "property": "effective masses", "method": {"name": "r²SCAN+rVV10 without spin–orbit coupling or phonons, as the bare bands' conductivity masses, averaged over each edge's carriers at 300 K", "program": "The DFT code and BoltzTraP2 26.3.1", "known_error": "In our tests against HSE06 with spin–orbit coupling, r²SCAN's mean masses were 8% off for the electrons of 12 semiconductors and 13% off for the holes of nine, which were mostly too light."}, "notes": ["A carrier's mass is the harmonic mean over directions.", "The distance to the next band is the least at one k-point, among the states within 0.1 eV of the edge.", "Spin–orbit coupling on its heavy atoms can change the masses markedly.", "Coordinates of k are in the reciprocal axes of the conventional cell.", "The remaining notes are on the crystal's structure and ground state.", "Without spin–orbit coupling, a narrow gap in r²SCAN+rVV10 of a compound of Sb, Te, Hg or Tl can be too wide as well as too narrow."], "caution": "The crystal's structure or ground state is in some doubt; see the notes after the results.", "structure": {"cell": {"a": 12.503, "b": 6.338, "c": 7.442, "beta": 110.74}, "sites": [["Tl", "8f", 0.1104, 0.1724, 0.4719], ["Se", "4e", 0, 0.644, 0.25], ["Se", "8f", 0.1869, 0.3373, 0.0648]], "relaxed_in": "r²SCAN+rVV10", "starting_structure": "a calculated one from the Materials Project"}, "values": {"electron_mass_mₑ": 0.22, "electron_masses_by_direction_mₑ": {"at 20° from [101]": 0.14, "at 11° from [10−1]": 0.24, "along b": 0.46}, "electron_density_of_states_mass_mₑ": 0.38, "effective_density_of_conduction_states_at_300_K_per_cm3": 5.8e+18, "conduction_bottom_at": "near k = (0.28, 0, 0.18)", "distance_to_the_next_conduction_band_eV": 0.69, "hole_mass_mₑ": 0.81, "hole_masses_by_direction_mₑ": {"along b": 0.53, "at 2° from c": 0.66, "at 2° from the normal to the bc plane": 3.0}, "hole_density_of_states_mass_mₑ": 2.0, "effective_density_of_valence_states_at_300_K_per_cm3": 7.3e+19, "valence_top_at": "near k = (0.11, 0.45, 0)", "distance_to_the_next_valence_band_eV": 0.09}, "ground_state": {"method": "r²SCAN+rVV10", "program": "dft", "energy_above_hull_meV_per_atom": 36, "magnetic_order": "none"}, "notes_on_the_results": {"notes": ["The remaining notes are on the crystal's structure and ground state.", "Learned potentials relaxed some other structures of this formula and put them higher, and DFT didn't calculate them, so one may still be lower."]}, "run_times": {"this_property": ["r²SCAN+rVV10 single point with band energies, 6 runs (10 atoms, 96 k-points): from 8 s (bands at 60 k-points) to 18 s (bands at 320 k-points) on 16 vCPUs (AMD EPYC), summing to 90 s.", "r²SCAN+rVV10 single point with band energies (10 atoms, 96 k-points, bands at 2 k-points): 14 s on 4 vCPUs (AMD EPYC).", "BoltzTraP2, band interpolation and Boltzmann transport (10 atoms, 5 bands, 712 irreducible k-points): 23 s on 4 vCPUs (Intel Xeon).", "Together these used 26 vCPU-minutes."]}}